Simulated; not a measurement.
{"series": "Knocking Al, kicked with one shared ligand, off bare α-Al₂O₃(0001), along the normal, after a modification (O replaced by 2 Cl)", "what_changes": "the coverage, and with it the site", "about": "These values are gathered from the members' own records, and the series may have further members that aren't given here. A pair of members is compared in the methods that have both. The methods disagree on it if two put it in opposite orders, each by more than any stated margin, and it's otherwise too close to tell if one is within that margin. Signs are counted likewise. A percentage is null where the mean size is within the margin. Agreement between methods doesn't show that they're right.", "quantities": [{"quantity": "the least kick that takes it off, in eV", "methods_and_checks": ["Molecular dynamics in r²SCAN in VASP, on few k-points, with each threshold found to within 3%. Where surfaces are compared, each has one site, chosen for its few bonds to the host, and beside a foreign atom if any is. It needn't be the easiest site. A group's atoms all get the same velocity, and the threshold for a recoil of just one of them could be quite different. A sample was searched again in other functionals. Three thresholds in r²SCAN were checked against electron-beam damage. A threshold's largest part is the energy to free an atom, which was checked by 24 elements' cohesive energies, without zero-point or spin–orbit terms. In r²SCAN those are a mean of 0.36 eV (6%) off, and the differences between elements 0.51 eV (25%), of which 94% have the right sign. The three thresholds meet the marks that were set beforehand, and those differences miss theirs, of 20%. Neither check has a surface of this sort, so it's unchecked."], "members": [{"member": "4 in the cell, or 2.9 per nm²: AlCl from atom 133, with 4 bonds to Al and O", "note": "A weaker kick tears the group apart, so this doesn't show how strongly its leading atom is held. Its own record lists doubts.", "r²SCAN": 21.9}, {"member": "7 in the cell, or 5.1 per nm²: AlCl from atom 127, with 5 bonds to Al, Cl and O", "note": "AlCl₃ leaves. Its own record lists doubts.", "r²SCAN": 9.71}, {"member": "10 in the cell, or 7.3 per nm²: AlCl from atom 123, with 5 bonds to Al, Cl and O", "note": "AlCl₃ leaves. Its own record lists doubts.", "r²SCAN": 11.4}]}, {"quantity": "the frozen removal energy, in eV", "methods_and_checks": ["In VASP, on few k-points. The energy to take the kicked atoms far away with every atom frozen, theirs and the slab's, as single points on the r²SCAN structure. The slab and the free atoms are each neutral, and each the lowest that a few starting spins led to. The other methods start from r²SCAN's electronic states, and only rVV10 has long-range dispersion. Nothing relaxes, so it's more than a desorption energy. It can't be measured."], "members": [{"member": "4 in the cell, or 2.9 per nm²: AlCl from atom 133, with 4 bonds to Al and O", "note": "Its own record lists doubts.", "r²SCAN": 11.98, "r²SCAN+rVV10": 12.28, "PBEsol": 11.8, "RPBE": 10.28, "HSE06": 11.64}, {"member": "7 in the cell, or 5.1 per nm²: AlCl from atom 127, with 5 bonds to Al, Cl and O", "note": "Its own record lists doubts.", "r²SCAN": 10.61, "r²SCAN+rVV10": 10.92, "PBEsol": 10.11, "RPBE": 8.7, "HSE06": 10.63}, {"member": "10 in the cell, or 7.3 per nm²: AlCl from atom 123, with 5 bonds to Al, Cl and O", "note": "Its own record lists doubts.", "r²SCAN": 11.94, "r²SCAN+rVV10": 12.32, "PBEsol": 11.52, "RPBE": 9.76, "HSE06": 11.75}], "agreement": {"margin": 0.1, "all methods": {"on_each_member's_sign": {"agree": 3, "disagree": 0}, "on_each_pair's_order": {"agree": 2, "disagree": 1}}, "r²SCAN+rVV10 against r²SCAN": {"on_each_member's_sign": {"agree": 3, "disagree": 0}, "on_each_pair's_order": {"agree": 2, "disagree": 0, "too_close_to_tell": 1}, "mean_difference": 0.33, "mean_absolute_difference_as_percent_of_the_mean_size": 2.9, "mean_absolute_difference_in_changes_between_members_as_percent_of_their_mean_size": 5.8}, "PBEsol against r²SCAN": {"on_each_member's_sign": {"agree": 3, "disagree": 0}, "on_each_pair's_order": {"agree": 2, "disagree": 0, "too_close_to_tell": 1}, "mean_difference": -0.367, "mean_absolute_difference_as_percent_of_the_mean_size": 3.2, "mean_absolute_difference_in_changes_between_members_as_percent_of_their_mean_size": 23.4}, "RPBE against r²SCAN": {"on_each_member's_sign": {"agree": 3, "disagree": 0}, "on_each_pair's_order": {"agree": 2, "disagree": 0, "too_close_to_tell": 1}, "mean_difference": -1.93, "mean_absolute_difference_as_percent_of_the_mean_size": 16.8, "mean_absolute_difference_in_changes_between_members_as_percent_of_their_mean_size": 35.0}, "HSE06 against r²SCAN": {"on_each_member's_sign": {"agree": 3, "disagree": 0}, "on_each_pair's_order": {"agree": 2, "disagree": 0, "too_close_to_tell": 1}, "mean_difference": -0.17, "mean_absolute_difference_as_percent_of_the_mean_size": 1.6, "mean_absolute_difference_in_changes_between_members_as_percent_of_their_mean_size": 26.3}}}]}